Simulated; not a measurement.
{"formula": "TcCl4", "space_group": "Pbca", "property": "refractive index and optical absorption", "method": {"name": "r²SCAN+rVV10 by independent particles, moved to HSE06's gap, without excitons, local fields, phonons or spin–orbit coupling", "program": "dft", "known_error": "We have no test on magnets, and in our tests on 54 other crystals with direct gaps over 1.2 eV, it missed the refractive index measured below the gap by 3% on average."}, "notes": ["In a magnet one shift for all transitions is crude, and those within an ion's own shell, which colour many such crystals, are missing. Its magnetic order, with its orbitals, has less symmetry than the given structure, and so adds to any difference between polarisations. Domains, or warmth, would average that part out. Local fields would lower the index and the absorption most for light polarised perpendicular to its chains.", "The onsets share the error of HSE06's gap. In our one test on a magnet of a 4d or 5d metal HSE06's gap was about 2 eV wider than the measured one, and in 44 magnetic insulators of 3d metals it missed by 0.7 eV on average.", "The remaining notes are on the crystal's structure and ground state.", "Without a U, the gap in r²SCAN+rVV10 of a compound with moments on an open d shell can be several times too narrow.", "r²SCAN+rVV10 can choose the wrong magnetic order, or give one to a crystal that really has none."], "caution": "Some of these results are doubtful; see the notes after them.", "structure": {"cell": {"a": 6.022, "b": 11.542, "c": 13.978}, "sites": [["Tc", "8c", 0.0962, 0.1284, 0.1782], ["Cl", "8c", 0.0544, 0.7482, 0.4303], ["Cl", "8c", 0.0778, 0.7444, 0.1917], ["Cl", "8c", 0.2294, 0.5122, 0.3084], ["Cl", "8c", 0.2468, 0.0088, 0.0695]], "relaxed_in": "r²SCAN+rVV10", "starting_structure": "a measured one from the Crystallography Open Database"}, "values": {"refractive_index_at_long_wavelengths": 2.16, "electronic_permittivity": 4.68, "refractive_index_at_589_nm": 2.3, "refractive_index_at_589_nm_by_polarisation": {"along a": 2.32, "along b": 2.28, "along c": 2.31}, "birefringence_at_long_wavelengths": 0.031, "birefringence_at_589_nm": 0.035, "abbe_number": null, "onset_of_direct_absorption_at_1_per_μm_eV": 2.73, "onset_above_band_gap_eV": 0.03, "onset_of_direct_absorption_at_10_per_μm_eV": 3.13, "direct_absorption_at_589_nm_per_μm": 0, "efficiency_of_an_ideal_solar_cell_0.5_μm_thick_by_direct_absorption_percent": 8.2}, "ground_state": {"method": "r²SCAN+rVV10", "program": "dft", "energy_above_hull_meV_per_atom": 0, "magnetic_order": "antiferromagnetic"}, "notes_on_the_results": {"notes": ["Every transition is moved up by 1.10 eV, which makes the least direct gap 2.70 eV, as in HSE06. That is also its band gap.", "The transition across r²SCAN+rVV10's least direct gap is forbidden or nearly so: its Kane energy 2|p|²/m is under 0.01 eV. The first transition at that point whose mean Kane energy is 1 eV or more lies 1.33 eV higher.", "The polarisations' onsets lie close together: their spread, from where one reaches 1 per μm to where all do, is 0.06 eV.", "Up to 10 eV, the mean ε₂, smoothed by 0.1 eV, has 5 peaks, of which the lowest in energy and the most prominent are 1.9 at 3.2 eV, 5.0 at 4.1 eV, 5.6 at 6.3 eV and 5.5 at 7.0 eV.", "The mean index rises by 0.1554 from 656 to 486 nm, for an Abbe number of 8.4, which doesn't count, since the crystal absorbs at or near those wavelengths.", "Sunlight (AM1.5G) offers 4.0 mA/cm² above the band gap of 2.70 eV, of which a film 500 nm thick on a mirror, with no reflection at its front, absorbs 3.7. With only the radiative loss of a perfect absorber with that gap, a film's efficiency would be 8.2%.", "The order of its spins splits polarisations that the given structure makes alike, so the spread of the onsets is unsure, and the birefringence may owe something to that order."]}, "run_times": {"this_property": ["HSE06 single point with band energies (80 atoms, 3 k-points, bands at 2 k-points, spin-polarised): 4.5 min on 32 vCPUs (AMD EPYC).", "r²SCAN+rVV10 single point with independent-particle optics (80 atoms, 3×3×3 k-mesh, 777 bands, k·p interpolation between the k-points, spin-polarised): 14 min on 16 vCPUs (AMD EPYC).", "r²SCAN+rVV10 single point with independent-particle optics (80 atoms, 3×3×3 k-mesh, 1 k-point for the optics, 215 empty bands, spin-polarised): 17 min on 16 vCPUs (AMD EPYC).", "Together these used 10 vCPU-hours."]}}